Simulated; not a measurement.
{"formula": "Cs8Au4HBr3", "space_group": "R-3m", "property": "orbital make-up of the electronic states", "method": {"name": "r²SCAN+rVV10, with Löwdin's projections of the states", "program": "our DFT code", "known_error": "In our tests on 61 crystals, our DFT code and VASP agreed within 0.05 eV on a centre and 1 point on a share nine times in ten, but another choice of orbitals often changes a share by 10 to 60% of itself, and typically moves a centre by 0.1 eV, or by 0.3 for an early metal's d and 0.7 for a metal's p."}, "notes": ["Our DFT code projects the states on free atoms' orbitals, made orthogonal by Löwdin's method, and our own script averages over energy, so counts and shares are approximate.", "A shell's centre is the mean energy of the middle 80% of its filled states, over all its element's atoms, and its marks are the means around their 10% and 90% points. Its count includes its share of the bonds, so a formally empty shell has one too.", "Energies are from the valence-band top, and states are counted down to −12 eV, or −17 for Cs 5p and Br 4p. A shell may have gaps between its marks, so its centre is a mean and needn't be a level. Weight in a distant band can pull a mark far out, and the centre too.", "The shares of the highest filled and the lowest empty state are means over any states that are degenerate with them. Those within 0.3 eV can differ, since a flatter band nearby can outweigh that state.", "The empty d shell of Cs isn't projected on, so the other atoms' shares take in part of that weight.", "These states are calculated without spin–orbit coupling, which would split Au 5d, Br 4p and Cs 5p.", "The remaining notes are on the crystal's structure and ground state.", "In our tests on compounds of Rh, Ir, Pd, Pt or Au with oxygen or a halogen, the gap in r²SCAN+rVV10 was typically 30 to 50% narrower than HSE06's, which may itself be too wide."], "caution": "Some of these results are doubtful; see the notes after them.", "structure": {"cell": {"a": 10.013, "c": 24.85}, "sites": [["Cs", "6c", 0, 0, 0.2506], ["Cs", "18h", 0.1599, 0.8401, 0.5803], ["Au", "3a", 0, 0, 0], ["Au", "9e", 0.5, 0, 0], ["H", "3b", 0, 0, 0.5], ["Br", "9d", 0.5, 0, 0.5]], "relaxed_in": "r²SCAN+rVV10", "starting_structure": "a calculated one from the Alexandria database"}, "values": {"filled_shells": {"Cs 5p": {"electrons_per_atom": 6.0, "centre_eV": -8.26, "lower_mark_eV": -8.4, "upper_mark_eV": -8.1}, "Au 5d": {"electrons_per_atom": 10.0, "centre_eV": -2.01, "lower_mark_eV": -2.2, "upper_mark_eV": -1.7}, "H 1s": {"electrons_per_atom": 1.6, "centre_eV": -0.18, "lower_mark_eV": -0.3, "upper_mark_eV": -0.1}, "Br 4p": {"electrons_per_atom": 5.8, "centre_eV": -2.38, "lower_mark_eV": -2.5, "upper_mark_eV": -2.1}}, "shares_within_0.3_eV_of_the_valence_band_top_percent": {"H 1s": 76, "Au 5d": 1, "the rest": 23}, "shares_within_0.3_eV_of_the_conduction_band_bottom_percent": {"Br 4p": 2, "H 1s": 1, "the rest": 97}, "shares_of_the_highest_filled_state_percent": {"H 1s": 71, "the rest": 29}, "shares_of_the_lowest_empty_state_percent": {"H 1s": 3, "the rest": 97}}, "ground_state": {"method": "r²SCAN+rVV10", "program": "our DFT code", "energy_above_hull_meV_per_atom": 84, "magnetic_order": "none"}, "notes_on_the_results": {"notes": ["The highest energy at which Cs 5p holds most of the states is −8.07 eV, and the next band begins 5.40 eV above that.", "The rest of the states lies in shells that aren't named, such as most elements' outer s, or in no orbital, as between the atoms. At the conduction-band bottom it is so large that the named shells are a poor description. Most metals' empty p shells aren't projected on, so their neighbours' counts and shares take in part of that weight."]}, "run_times": {"this_property": ["Our DFT code, r²SCAN+rVV10 single point with density of states (16 atoms, 3×3×3 k-mesh, 7×7×7 k-mesh for the density of states): 47 s on 16 vCPUs (Intel Xeon)."]}}